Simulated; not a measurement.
{"formula": "KNa2PO3S", "space_group": "Cm", "property": "spin–orbit splittings at the band edges", "method": {"name": "r²SCAN with spin–orbit coupling", "program": "dft", "known_error": "In our tests on 11 semiconductors with no atom heavier than tellurium, r²SCAN's split-off energies were typically 5% under the measured ones (in Carrier and Wei, arXiv:cond-mat/0403409), while its gaps are usually too narrow, and its spin splittings have had only one test against measurement (Sakano et al., arXiv:1205.3005)."}, "notes": ["The bands, and so the gap, were made self-consistent with spin–orbit coupling, with no atom moved.", "Coordinates of k are in the reciprocal axes of the conventional cell.", "The remaining notes are on the crystal's structure and ground state.", "The gap in r²SCAN is typically 20 to 30% too narrow, by our tests."], "values": {"r²SCAN_gap_without_the_coupling_eV": 4.68, "r²SCAN_gap_with_the_coupling_eV": 4.68, "valence_top_at": "near k = (0.52, 0.02, 0)", "conduction_bottom_at": "Γ", "valence_spin_splitting_meV": 2, "conduction_spin_splitting_meV": 0, "conduction_spin_splitting_coefficient_α_eV_Å": "under 0.05"}, "structure": {"cell": {"a": 7.671, "b": 7.9, "c": 5.483, "beta": 127.86}, "sites": [["K", "2a", 0, 0, 0], ["Na", "4b", -0.0012, 0.2845, 0.4565], ["P", "2a", 0.3932, 0, 0.8911], ["O", "2a", 0.3785, 0, 0.5991], ["O", "4b", 0.2905, 0.1608, 0.9123], ["S", "2a", 0.724, 0, 0.29]], "relaxed_in": "r²SCAN", "starting_structure": "a calculated one from the Open Quantum Materials Database"}, "ground_state": {"method": "r²SCAN", "program": "dft", "energy_above_hull_meV_per_atom": 14, "magnetic_order": "none"}, "notes_on_the_results": {"notes": ["Without the coupling, neither edge is a threefold level that lies clear of the other bands, so no split-off energy is given.", "Spins at the valence edge: the band's two branches lie 2.0 meV apart. The edge is a valley away from the k-points at which time reversal makes them meet, so it has no linear coefficient.", "Spins at the conduction edge: the band's two branches lie within 1 meV of each other. Near Γ they have no splitting that is linear in k, or one with a coefficient under 0.05 eV Å."]}, "run_times": {"this_property": ["r²SCAN+SOC single point with band energies (8 atoms, 75 k-points, with a search for the band edges over many further k-points): 14 s on 16 vCPUs (Intel Xeon)."]}}